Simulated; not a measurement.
{"material": "amorphous Si₀.₈Al₀.₂O₁.₆₃N₀.₁₈ on 4H-SiC", "family": "amorphous insulators on GaN and silicon carbide", "design": {"channel": "4H-SiC", "host": "Si", "guest": "Al", "share": 0.2, "nitrogen": 0.1}, "what": "one periodic stack of amorphous Si₀.₈Al₀.₂O₁.₆₃N₀.₁₈ and 4H-SiC(0001), with two interfaces", "formula": "Al8C120H24N8O76Si152", "method": "Quenched from the melt with the learned potential PET-MAD, and partly relaxed in r²SCAN with the channel's inner planes held. The barriers use this stack's line-up, HSE06 edges for the channel, and dielectric-dependent PBE0 edges for the vibrating glass. The channel is two mirrored halves, whose backs are capped with hydrogen and face each other across a gap.", "check_against_measurements": {"summary": "Barriers for holes were compared with 18 photoemission values from three groups, mostly of simple oxides on GaN. A change of insulator within one group's values was 0.63 eV off, against 1.03 eV for predicting no change, but among the metal oxides alone it was hardly better than predicting no change. Barriers for electrons failed the same check (1.6 eV off, no better than no change), and oxynitrides, the interface's own dipole and the other properties are unchecked.", "properties": {"barrier for holes": {"bar": "missed, with an error in a change of 0.63 eV, where 0.5 was allowed and predicting no change gives 1.03", "least_change_taken_as_resolved": "0.65 eV"}}, "failed": {"barrier for electrons": "an error in a change of 1.63 eV, against a bar of 0.50 and 1.60 for predicting no change"}}, "known_limit": "Against 12 measured cases on GaN and SiC, ten of this method's conduction edges were within about 0.8 eV, as often high as low. MgO's was about 3 eV too low, and that of an oxide of Al and Ti 1.5 eV too high. So a change in the barrier for electrons between insulators was no better than predicting none.", "caveats": ["By our own rule, a cell is partly crystallised if its cations' strongest Bragg peak is over half a perfect crystal's. Glassy ones have 0.15 to 0.4 of it, and some lie between.", "The hybrid's gaps of these glasses can miss those of real films by about 2 eV either way. Silica's is 9.9 eV against a measured 8.9 (Afanas'ev and Stesmans, 2000), and MgO's barriers on GaN are 2.3 eV for holes and 0.1 for electrons, against a measured 1.2 and 2.8 (Supardan and colleagues, 2019)."], "against_photoemission": "This very pair wasn't compared. In the check's SiO₂ on 4H-SiC, the insulator's conduction edge over the channel's valence edge is 0.13 eV above one group's measured value, and the barrier for holes is 0.88 eV above one group's measured value. Nitrogen moves the valence edge, and this design may miss by another amount.", "quench_ps": 13.8, "partly_crystallised": false, "strongest_bragg_peak_of_the_cations": 0.32, "barriers_ev": {"electrons": 1.96, "holes": 3.13}, "r2scan_gap_at_one_k_point_ev": 2.778, "largest_force_left_ev_angstrom": 0.107, "structure_from_learned_potential": {"lattice_angstrom": [[9.228, 5.328, 0.0], [-9.228, 5.328, 0.0], [0.0, 0.0, 47.29]], "sites_fractional": [["Si", 0.0086, 0.5085, 0.5794], ["Si", 0.1699, 0.8434, 0.5795], ["Si", 0.9989, 0.0025, 0.5779], ["Si", 0.1671, 0.3366, 0.5772], ["Si", 0.3374, 0.6722, 0.5788], ["Si", 0.3322, 0.1704, 0.5796], ["Si", 0.4974, 0.4996, 0.5809], ["Si", 0.6668, 0.8371, 0.5803], ["Si", 0.5024, 0.9994, 0.5795], ["Si", 0.6619, 0.3268, 0.5801], ["Si", 0.8426, 0.6688, 0.5827], ["Si", 0.8364, 0.1786, 0.5791], ["C", 0.1716, 0.6755, 0.5662], ["C", 0.3379, 0.0061, 0.567], ["C", 0.1663, 0.1679, 0.5651], ["C", 0.3358, 0.5044, 0.5657], ["C", 0.5028, 0.8355, 0.5649], ["C", 0.5007, 0.3357, 0.5667], ["C", 0.6706, 0.668, 0.5696], ["C", 0.8329, 0.006, 0.5671], ["C", 0.6658, 0.1662, 0.5655], ["C", 0.8334, 0.4988, 0.5683], ["C", 0.9999, 0.8347, 0.5656], ["C", 0.0036, 0.3405, 0.5654], ["Si", 0.1675, 0.6684, 0.5263], ["Si", 0.3342, 0.0012, 0.5265], ["Si", 0.1667, 0.1665, 0.5257], ["Si", 0.3342, 0.5011, 0.526], ["Si", 0.5006, 0.8337, 0.5258], ["Si", 0.5002, 0.3338, 0.5265], ["Si", 0.6675, 0.6666, 0.5275], ["Si", 0.8326, 0.001, 0.5265], ["Si", 0.6662, 0.1662, 0.526], ["Si", 0.833, 0.5, 0.5271], ["Si", 0.9995, 0.8328, 0.5262], ["Si", 0.0005, 0.3347, 0.5258], ["C", 0.1667, 0.5, 0.5131], ["C", 0.3333, 0.8333, 0.5131], ["C", 0.1667, 1.0, 0.5131], ["C", 0.3333, 0.3333, 0.5131], ["C", 0.5, 0.6667, 0.5131], ["C", 0.5, 0.1667, 0.5131], ["C", 0.6667, 0.5, 0.5131], ["C", 0.8333, 0.8333, 0.5131], ["C", 0.6667, 1.0, 0.5131], ["C", 0.8333, 0.3333, 0.5131], ["C", 0.0, 0.6667, 0.5131], ["C", 0.0, 0.1667, 0.5131], ["Si", 0.1667, 0.5, 0.473], ["Si", 0.3333, 0.8333, 0.473], ["Si", 0.1667, 1.0, 0.473], ["Si", 0.3333, 0.3333, 0.473], ["Si", 0.5, 0.6667, 0.473], ["Si", 0.5, 0.1667, 0.473], ["Si", 0.6667, 0.5, 0.473], ["Si", 0.8333, 0.8333, 0.473], ["Si", 0.6667, 1.0, 0.473], ["Si", 0.8333, 0.3333, 0.473], ["Si", 0.0, 0.6667, 0.473], ["Si", 0.0, 0.1667, 0.473], ["C", 0.1667, 0.6667, 0.4597], ["C", 0.3333, 0.0, 0.4597], ["C", 0.1667, 0.1667, 0.4597], ["C", 0.3333, 0.5, 0.4597], ["C", 0.5, 0.8333, 0.4597], ["C", 0.5, 0.3333, 0.4597], ["C", 0.6667, 0.6667, 0.4597], ["C", 0.8333, 0.0, 0.4597], ["C", 0.6667, 0.1667, 0.4597], ["C", 0.8333, 0.5, 0.4597], ["C", 0.0, 0.8333, 0.4597], ["C", 0.0, 0.3333, 0.4597], ["Si", 0.1667, 0.6667, 0.4198], ["Si", 0.3333, 0.0, 0.4198], ["Si", 0.1667, 0.1667, 0.4198], ["Si", 0.3333, 0.5, 0.4198], ["Si", 0.5, 0.8333, 0.4198], ["Si", 0.5, 0.3333, 0.4198], ["Si", 0.6667, 0.6667, 0.4198], ["Si", 0.8333, 0.0, 0.4198], ["Si", 0.6667, 0.1667, 0.4198], ["Si", 0.8333, 0.5, 0.4198], ["Si", 0.0, 0.8333, 0.4198], ["Si", 0.0, 0.3333, 0.4198], ["C", 1.0, 0.5, 0.4066], ["C", 0.1667, 0.8333, 0.4066], ["C", 0.0, 0.0, 0.4066], ["C", 0.1667, 0.3333, 0.4066], ["C", 0.3333, 0.6667, 0.4066], ["C", 0.3333, 0.1667, 0.4066], ["C", 0.5, 0.5, 0.4066], ["C", 0.6667, 0.8333, 0.4066], ["C", 0.5, 1.0, 0.4066], ["C", 0.6667, 0.3333, 0.4066], ["C", 0.8333, 0.6667, 0.4066], ["C", 0.8333, 0.1667, 0.4066], ["Si", 1.0, 0.5, 0.3665], ["Si", 0.1667, 0.8333, 0.3665], ["Si", 0.0, 0.0, 0.3665], ["Si", 0.1667, 0.3333, 0.3665], ["Si", 0.3333, 0.6667, 0.3665], ["Si", 0.3333, 0.1667, 0.3665], ["Si", 0.5, 0.5, 0.3665], ["Si", 0.6667, 0.8333, 0.3665], ["Si", 0.5, 1.0, 0.3665], ["Si", 0.6667, 0.3333, 0.3665], ["Si", 0.8333, 0.6667, 0.3665], ["Si", 0.8333, 0.1667, 0.3665], ["C", 0.1667, 0.6667, 0.3532], ["C", 0.3333, 0.0, 0.3532], ["C", 0.1667, 0.1667, 0.3532], ["C", 0.3333, 0.5, 0.3532], ["C", 0.5, 0.8333, 0.3532], ["C", 0.5, 0.3333, 0.3532], ["C", 0.6667, 0.6667, 0.3532], ["C", 0.8333, 0.0, 0.3532], ["C", 0.6667, 0.1667, 0.3532], ["C", 0.8333, 0.5, 0.3532], ["C", 0.0, 0.8333, 0.3532], ["C", 0.0, 0.3333, 0.3532], ["H", 0.1667, 0.6667, 0.3306], ["H", 0.3333, 0.0, 0.3306], ["H", 0.1667, 0.1667, 0.3306], ["H", 0.3333, 0.5, 0.3306], ["H", 0.5, 0.8333, 0.3306], ["H", 0.5, 0.3333, 0.3306], ["H", 0.6667, 0.6667, 0.3306], ["H", 0.8333, 0.0, 0.3306], ["H", 0.6667, 0.1667, 0.3306], ["H", 0.8333, 0.5, 0.3306], ["H", 0.0, 0.8333, 0.3306], ["H", 0.0, 0.3333, 0.3306], ["Si", 0.0028, 0.5046, 0.9999], ["Si", 0.1634, 0.843, 0.9974], ["Si", 0.9918, 0.9938, 0.0002], ["Si", 0.1688, 0.3332, 0.9989], ["Si", 0.3459, 0.6742, 0.9978], ["Si", 0.3351, 0.1691, 0.0015], ["Si", 0.5022, 0.5007, 0.001], ["Si", 0.6686, 0.8508, 0.0022], ["Si", 0.4947, 0.0011, 0.0018], ["Si", 0.6685, 0.3349, 0.0009], ["Si", 0.8299, 0.6646, 0.0003], ["Si", 0.8353, 0.1754, 0.9986], ["C", 0.1728, 0.6744, 0.0095], ["C", 0.3293, 0.0018, 0.0144], ["C", 0.1643, 0.1639, 0.0126], ["C", 0.3351, 0.5025, 0.0122], ["C", 0.4978, 0.8369, 0.0151], ["C", 0.5019, 0.335, 0.014], ["C", 0.6668, 0.6743, 0.0125], ["C", 0.8375, 0.0107, 0.0139], ["C", 0.6663, 0.1673, 0.0133], ["C", 0.8343, 0.5019, 0.0141], ["C", 0.996, 0.8299, 0.0133], ["C", 0.0036, 0.3377, 0.0127], ["Si", 0.1684, 0.6687, 0.0519], ["Si", 0.3319, 0.9998, 0.0536], ["Si", 0.1658, 0.1658, 0.053], ["Si", 0.3334, 0.5008, 0.0528], ["Si", 0.4989, 0.8334, 0.054], ["Si", 0.5003, 0.3333, 0.0538], ["Si", 0.6668, 0.6682, 0.0531], ["Si", 0.8345, 0.0027, 0.0535], ["Si", 0.667, 0.1667, 0.0533], ["Si", 0.8337, 0.5004, 0.0536], ["Si", 0.9998, 0.8324, 0.0532], ["Si", 0.0006, 0.3337, 0.0528], ["C", 0.1667, 0.5, 0.0664], ["C", 0.3333, 0.8333, 0.0664], ["C", 0.1667, 1.0, 0.0664], ["C", 0.3333, 0.3333, 0.0664], ["C", 0.5, 0.6667, 0.0664], ["C", 0.5, 0.1667, 0.0664], ["C", 0.6667, 0.5, 0.0664], ["C", 0.8333, 0.8333, 0.0664], ["C", 0.6667, 1.0, 0.0664], ["C", 0.8333, 0.3333, 0.0664], ["C", 0.0, 0.6667, 0.0664], ["C", 0.0, 0.1667, 0.0664], ["Si", 0.1667, 0.5, 0.1065], ["Si", 0.3333, 0.8333, 0.1065], ["Si", 0.1667, 1.0, 0.1065], ["Si", 0.3333, 0.3333, 0.1065], ["Si", 0.5, 0.6667, 0.1065], ["Si", 0.5, 0.1667, 0.1065], ["Si", 0.6667, 0.5, 0.1065], ["Si", 0.8333, 0.8333, 0.1065], ["Si", 0.6667, 1.0, 0.1065], ["Si", 0.8333, 0.3333, 0.1065], ["Si", 0.0, 0.6667, 0.1065], ["Si", 0.0, 0.1667, 0.1065], ["C", 0.1667, 0.6667, 0.1198], ["C", 0.3333, 0.0, 0.1198], ["C", 0.1667, 0.1667, 0.1198], ["C", 0.3333, 0.5, 0.1198], ["C", 0.5, 0.8333, 0.1198], ["C", 0.5, 0.3333, 0.1198], ["C", 0.6667, 0.6667, 0.1198], ["C", 0.8333, 0.0, 0.1198], ["C", 0.6667, 0.1667, 0.1198], ["C", 0.8333, 0.5, 0.1198], ["C", 0.0, 0.8333, 0.1198], ["C", 0.0, 0.3333, 0.1198], ["Si", 0.1667, 0.6667, 0.1597], ["Si", 0.3333, 0.0, 0.1597], ["Si", 0.1667, 0.1667, 0.1597], ["Si", 0.3333, 0.5, 0.1597], ["Si", 0.5, 0.8333, 0.1597], ["Si", 0.5, 0.3333, 0.1597], ["Si", 0.6667, 0.6667, 0.1597], ["Si", 0.8333, 0.0, 0.1597], ["Si", 0.6667, 0.1667, 0.1597], ["Si", 0.8333, 0.5, 0.1597], ["Si", 0.0, 0.8333, 0.1597], ["Si", 0.0, 0.3333, 0.1597], ["C", 1.0, 0.5, 0.1729], ["C", 0.1667, 0.8333, 0.1729], ["C", 0.0, 0.0, 0.1729], ["C", 0.1667, 0.3333, 0.1729], ["C", 0.3333, 0.6667, 0.1729], ["C", 0.3333, 0.1667, 0.1729], ["C", 0.5, 0.5, 0.1729], ["C", 0.6667, 0.8333, 0.1729], ["C", 0.5, 1.0, 0.1729], ["C", 0.6667, 0.3333, 0.1729], ["C", 0.8333, 0.6667, 0.1729], ["C", 0.8333, 0.1667, 0.1729], ["Si", 1.0, 0.5, 0.213], ["Si", 0.1667, 0.8333, 0.213], ["Si", 0.0, 0.0, 0.213], ["Si", 0.1667, 0.3333, 0.213], ["Si", 0.3333, 0.6667, 0.213], ["Si", 0.3333, 0.1667, 0.213], ["Si", 0.5, 0.5, 0.213], ["Si", 0.6667, 0.8333, 0.213], ["Si", 0.5, 1.0, 0.213], ["Si", 0.6667, 0.3333, 0.213], ["Si", 0.8333, 0.6667, 0.213], ["Si", 0.8333, 0.1667, 0.213], ["C", 0.1667, 0.6667, 0.2263], ["C", 0.3333, 0.0, 0.2263], ["C", 0.1667, 0.1667, 0.2263], ["C", 0.3333, 0.5, 0.2263], ["C", 0.5, 0.8333, 0.2263], ["C", 0.5, 0.3333, 0.2263], ["C", 0.6667, 0.6667, 0.2263], ["C", 0.8333, 0.0, 0.2263], ["C", 0.6667, 0.1667, 0.2263], ["C", 0.8333, 0.5, 0.2263], ["C", 0.0, 0.8333, 0.2263], ["C", 0.0, 0.3333, 0.2263], ["H", 0.1667, 0.6667, 0.2489], ["H", 0.3333, 0.0, 0.2489], ["H", 0.1667, 0.1667, 0.2489], ["H", 0.3333, 0.5, 0.2489], ["H", 0.5, 0.8333, 0.2489], ["H", 0.5, 0.3333, 0.2489], ["H", 0.6667, 0.6667, 0.2489], ["H", 0.8333, 0.0, 0.2489], ["H", 0.6667, 0.1667, 0.2489], ["H", 0.8333, 0.5, 0.2489], ["H", 0.0, 0.8333, 0.2489], ["H", 0.0, 0.3333, 0.2489], ["O", 0.8104, 0.8077, 0.7987], ["O", 0.7865, 0.2697, 0.7094], ["O", 0.5675, 0.6962, 0.7012], ["Si", 0.5119, 0.5301, 0.8377], ["O", 0.7669, 0.8491, 0.8788], ["Si", 0.6027, 0.6222, 0.7277], ["O", 0.936, 0.6247, 0.8204], ["O", 0.6457, 0.2917, 0.6144], ["O", 0.3583, 0.7481, 0.7131], ["O", 0.0364, 0.9241, 0.8593], ["Si", 0.1045, 0.8334, 0.6818], ["N", 0.7455, 0.4027, 0.8591], ["O", 0.3476, 0.1702, 0.9657], ["O", 0.4787, 0.6167, 0.8952], ["O", 0.4855, 0.8656, 0.764], ["Si", 0.4299, 0.7038, 0.6875], ["O", 0.7004, 0.1816, 0.7597], ["O", 0.1762, 0.3353, 0.6114], ["O", 0.3965, 0.6937, 0.9636], ["O", 0.954, 0.8271, 0.915], ["O", 0.6329, 0.4479, 0.7715], ["O", 0.9467, 0.3728, 0.7811], ["N", 0.8901, 0.6879, 0.6194], ["Si", 0.3621, 0.2655, 0.8085], ["O", 0.9812, 0.4912, 0.9655], ["O", 0.8571, 0.6561, 0.8735], ["O", 0.1331, 0.0874, 0.9273], ["Si", 0.0235, 0.7263, 0.7934], ["Si", 0.1828, 0.379, 0.6772], ["Si", 0.3414, 0.0149, 0.9496], ["Si", 0.4551, 0.9918, 0.8449], ["Si", 0.9588, 0.5876, 0.6373], ["O", 0.3209, 0.1887, 0.614], ["Si", 0.8767, 0.2077, 0.7682], ["O", 0.4888, 0.8941, 0.868], ["Al", 0.5758, 0.7777, 0.8756], ["O", 0.6493, 0.5051, 0.9158], ["O", 0.364, 0.3556, 0.917], ["Si", 0.3087, 0.06, 0.7207], ["Si", 0.8363, 0.3541, 0.9519], ["O", 0.5498, 0.8746, 0.9176], ["O", 0.1219, 0.6632, 0.7822], ["O", 0.5231, 0.1385, 0.8656], ["O", 0.0154, 0.7726, 0.7112], ["O", 0.5337, 0.0144, 0.8158], ["Si", 0.4911, 0.3444, 0.7522], ["Si", 0.4986, 0.8319, 0.6275], ["Al", 0.0186, 0.1014, 0.7245], ["Si", 0.6356, 0.1808, 0.7268], ["O", 0.3053, 0.9359, 0.7419], ["Si", 0.9067, 0.8328, 0.8821], ["O", 0.1029, 0.8894, 0.8043], ["O", 0.0716, 0.6893, 0.6624], ["O", 0.2048, 0.517, 0.7538], ["Al", 0.2575, 0.4083, 0.7384], ["O", 0.0359, 0.9056, 0.6609], ["N", 0.4927, 0.2164, 0.729], ["Al", 0.6074, 0.0091, 0.784], ["O", 0.0333, 0.534, 0.6135], ["O", 0.1885, 0.1037, 0.7256], ["O", 0.8347, 0.3885, 0.9188], ["Al", 0.7166, 0.6296, 0.784], ["O", 0.265, 0.311, 0.6587], ["O", 0.8445, 0.2199, 0.6125], ["Al", 0.4768, 0.9712, 0.9016], ["N", 0.4999, 0.4134, 0.8651], ["O", 0.4639, 0.9958, 0.9678], ["O", 0.8362, 0.2088, 0.964], ["Al", 0.7815, 0.4774, 0.8957], ["Si", 0.6609, 0.5849, 0.9475], ["Si", 0.3105, 0.3271, 0.6262], ["O", 0.3569, 0.6919, 0.6133], ["O", 0.9912, 0.9877, 0.6124], ["Si", 0.1582, 0.9733, 0.8344], ["O", 0.8107, 0.6415, 0.9651], ["Si", 0.0613, 0.517, 0.7627], ["O", 0.3898, 0.4287, 0.8147], ["O", 0.6884, 0.3417, 0.9662], ["O", 0.7424, 0.5965, 0.7213], ["Si", 0.8609, 0.2113, 0.6852], ["O", 0.9684, 0.5353, 0.7365], ["N", 0.3712, 0.0327, 0.9161], ["O", 0.0126, 0.225, 0.75], ["O", 0.8365, 0.4343, 0.65], ["O", 0.6605, 0.7241, 0.7573], ["N", 0.4496, 0.4639, 0.7365], ["O", 0.1657, 0.8728, 0.6136], ["O", 0.9539, 0.9538, 0.9667], ["Si", 0.0197, 0.8678, 0.6275], ["O", 0.1838, 0.325, 0.9652], ["Si", 0.8112, 0.9004, 0.7716], ["O", 0.676, 0.5668, 0.8238], ["Si", 0.7629, 0.2746, 0.6346], ["O", 0.7357, 0.164, 0.6605], ["O", 0.5033, 0.2615, 0.8211], ["Si", 0.5514, 0.7956, 0.9465], ["O", 0.2838, 0.9378, 0.8442], ["O", 0.643, 0.7174, 0.9381], ["O", 0.9164, 0.9416, 0.7453], ["O", 0.1718, 0.3166, 0.7084], ["O", 0.2974, 0.5515, 0.6766], ["Al", 0.2549, 0.2473, 0.9427], ["Si", 0.9063, 0.6457, 0.7319], ["O", 0.3542, 0.2461, 0.7747], ["Si", 0.8071, 0.5632, 0.8425], ["O", 0.6633, 0.9043, 0.9701], ["Si", 0.4824, 0.4709, 0.8976], ["O", 0.5031, 0.9776, 0.6142], ["O", 0.2236, 0.1432, 0.826], ["O", 0.5549, 0.0135, 0.7166], ["O", 0.4885, 0.8166, 0.6612], ["O", 0.9039, 0.6874, 0.767], ["O", 0.4624, 0.4704, 0.6154], ["O", 0.645, 0.8371, 0.6149], ["N", 0.7921, 0.0404, 0.7839], ["O", 0.8948, 0.0932, 0.6982], ["Si", 0.5642, 0.2981, 0.8535], ["O", 0.5196, 0.4845, 0.9668], ["Si", 0.4215, 0.8831, 0.7347], ["Si", 0.0488, 0.9323, 0.9417], ["O", 0.0162, 0.3379, 0.6706], ["O", 0.526, 0.6824, 0.8427], ["O", 0.2663, 0.965, 0.6902], ["N", 0.1653, 0.8872, 0.9613]]}, "structure_after_r2scan": {"lattice_angstrom": [[9.228, 5.328, 0.0], [-9.228, 5.328, 0.0], [0.0, 0.0, 47.29]], "sites_fractional": [["Si", 0.0066, 0.5042, 0.579], ["Si", 0.1686, 0.8398, 0.5794], ["Si", 0.9978, 0.9986, 0.5783], ["Si", 0.1659, 0.333, 0.5773], ["Si", 0.3354, 0.6681, 0.5786], ["Si", 0.3316, 0.1669, 0.5793], ["Si", 0.4959, 0.496, 0.5809], ["Si", 0.6653, 0.8333, 0.5803], ["Si", 0.501, 0.9954, 0.5797], ["Si", 0.6615, 0.3236, 0.58], ["Si", 0.8408, 0.6647, 0.5825], ["Si", 0.8353, 0.1744, 0.579], ["C", 0.1699, 0.6721, 0.5663], ["C", 0.337, 0.0026, 0.567], ["C", 0.1647, 0.1644, 0.5652], ["C", 0.3343, 0.5011, 0.5656], ["C", 0.5014, 0.8322, 0.565], ["C", 0.5004, 0.333, 0.5666], ["C", 0.6693, 0.6649, 0.5697], ["C", 0.8321, 0.0025, 0.5673], ["C", 0.6647, 0.1626, 0.5656], ["C", 0.8321, 0.4956, 0.5679], ["C", 0.9988, 0.8318, 0.5656], ["C", 0.0026, 0.3368, 0.5654], ["Si", 0.1674, 0.668, 0.5263], ["Si", 0.3342, 0.0006, 0.5265], ["Si", 0.1662, 0.1658, 0.5258], ["Si", 0.3339, 0.5006, 0.5261], ["Si", 0.5004, 0.8333, 0.5259], ["Si", 0.5003, 0.3333, 0.5266], ["Si", 0.6672, 0.6659, 0.5275], ["Si", 0.8325, 0.0004, 0.5267], ["Si", 0.6658, 0.1654, 0.5261], ["Si", 0.8327, 0.4993, 0.5271], ["Si", 0.9994, 0.8323, 0.5262], ["Si", 0.0004, 0.3341, 0.5259], ["C", 0.1667, 0.5, 0.5131], ["C", 0.3333, 0.8333, 0.5131], ["C", 0.1667, 1.0, 0.5131], ["C", 0.3333, 0.3333, 0.5131], ["C", 0.5, 0.6667, 0.5131], ["C", 0.5, 0.1667, 0.5131], ["C", 0.6667, 0.5, 0.5131], ["C", 0.8333, 0.8333, 0.5131], ["C", 0.6667, 1.0, 0.5131], ["C", 0.8333, 0.3333, 0.5131], ["C", 0.0, 0.6667, 0.5131], ["C", 0.0, 0.1667, 0.5131], ["Si", 0.1667, 0.5, 0.473], ["Si", 0.3333, 0.8333, 0.473], ["Si", 0.1667, 1.0, 0.473], ["Si", 0.3333, 0.3333, 0.473], ["Si", 0.5, 0.6667, 0.473], ["Si", 0.5, 0.1667, 0.473], ["Si", 0.6667, 0.5, 0.473], ["Si", 0.8333, 0.8333, 0.473], ["Si", 0.6667, 1.0, 0.473], ["Si", 0.8333, 0.3333, 0.473], ["Si", 0.0, 0.6667, 0.473], ["Si", 0.0, 0.1667, 0.473], ["C", 0.1667, 0.6667, 0.4597], ["C", 0.3333, 0.0, 0.4597], ["C", 0.1667, 0.1667, 0.4597], ["C", 0.3333, 0.5, 0.4597], ["C", 0.5, 0.8333, 0.4597], ["C", 0.5, 0.3333, 0.4597], ["C", 0.6667, 0.6667, 0.4597], ["C", 0.8333, 0.0, 0.4597], ["C", 0.6667, 0.1667, 0.4597], ["C", 0.8333, 0.5, 0.4597], ["C", 0.0, 0.8333, 0.4597], ["C", 0.0, 0.3333, 0.4597], ["Si", 0.1667, 0.6667, 0.4198], ["Si", 0.3333, 0.0, 0.4198], ["Si", 0.1667, 0.1667, 0.4198], ["Si", 0.3333, 0.5, 0.4198], ["Si", 0.5, 0.8333, 0.4198], ["Si", 0.5, 0.3333, 0.4198], ["Si", 0.6667, 0.6667, 0.4198], ["Si", 0.8333, 0.0, 0.4198], ["Si", 0.6667, 0.1667, 0.4198], ["Si", 0.8333, 0.5, 0.4198], ["Si", 0.0, 0.8333, 0.4198], ["Si", 0.0, 0.3333, 0.4198], ["C", 1.0, 0.5, 0.4066], ["C", 0.1667, 0.8333, 0.4066], ["C", 0.0, 0.0, 0.4066], ["C", 0.1667, 0.3333, 0.4066], ["C", 0.3333, 0.6667, 0.4066], ["C", 0.3333, 0.1667, 0.4066], ["C", 0.5, 0.5, 0.4066], ["C", 0.6667, 0.8333, 0.4066], ["C", 0.5, 1.0, 0.4066], ["C", 0.6667, 0.3333, 0.4066], ["C", 0.8333, 0.6667, 0.4066], ["C", 0.8333, 0.1667, 0.4066], ["Si", 1.0, 0.5, 0.3665], ["Si", 0.1667, 0.8333, 0.3665], ["Si", 0.0, 0.0, 0.3665], ["Si", 0.1667, 0.3333, 0.3665], ["Si", 0.3333, 0.6667, 0.3665], ["Si", 0.3333, 0.1667, 0.3665], ["Si", 0.5, 0.5, 0.3665], ["Si", 0.6667, 0.8333, 0.3665], ["Si", 0.5, 1.0, 0.3665], ["Si", 0.6667, 0.3333, 0.3665], ["Si", 0.8333, 0.6667, 0.3665], ["Si", 0.8333, 0.1667, 0.3665], ["C", 0.1667, 0.6667, 0.3532], ["C", 0.3333, 0.0, 0.3532], ["C", 0.1667, 0.1667, 0.3532], ["C", 0.3333, 0.5, 0.3532], ["C", 0.5, 0.8333, 0.3532], ["C", 0.5, 0.3333, 0.3532], ["C", 0.6667, 0.6667, 0.3532], ["C", 0.8333, 0.0, 0.3532], ["C", 0.6667, 0.1667, 0.3532], ["C", 0.8333, 0.5, 0.3532], ["C", 0.0, 0.8333, 0.3532], ["C", 0.0, 0.3333, 0.3532], ["H", 0.1667, 0.6667, 0.3306], ["H", 0.3333, 0.0, 0.3306], ["H", 0.1667, 0.1667, 0.3306], ["H", 0.3333, 0.5, 0.3306], ["H", 0.5, 0.8333, 0.3306], ["H", 0.5, 0.3333, 0.3306], ["H", 0.6667, 0.6667, 0.3306], ["H", 0.8333, 0.0, 0.3306], ["H", 0.6667, 0.1667, 0.3306], ["H", 0.8333, 0.5, 0.3306], ["H", 0.0, 0.8333, 0.3306], ["H", 0.0, 0.3333, 0.3306], ["Si", 0.001, 0.5016, 0.9998], ["Si", 0.1623, 0.8398, 0.9972], ["Si", 0.9911, 0.9916, 0.0], ["Si", 0.1669, 0.3302, 0.9989], ["Si", 0.3444, 0.6717, 0.9978], ["Si", 0.3337, 0.1665, 0.0014], ["Si", 0.5006, 0.498, 0.0011], ["Si", 0.6673, 0.8468, 0.002], ["Si", 0.4939, 0.9993, 0.0017], ["Si", 0.6675, 0.3326, 0.001], ["Si", 0.8281, 0.6624, 0.0001], ["Si", 0.8337, 0.1722, 0.9989], ["C", 0.1714, 0.6718, 0.0093], ["C", 0.3284, 0.9995, 0.0142], ["C", 0.1633, 0.1618, 0.0126], ["C", 0.3335, 0.5001, 0.0121], ["C", 0.4973, 0.8352, 0.0148], ["C", 0.5006, 0.3326, 0.0139], ["C", 0.6654, 0.6716, 0.0127], ["C", 0.8363, 0.0078, 0.0137], ["C", 0.6649, 0.1651, 0.0134], ["C", 0.8334, 0.5005, 0.014], ["C", 0.995, 0.8279, 0.0131], ["C", 0.0026, 0.3356, 0.0127], ["Si", 0.1681, 0.6681, 0.0519], ["Si", 0.3316, 0.9993, 0.0535], ["Si", 0.1655, 0.1652, 0.0529], ["Si", 0.3331, 0.5003, 0.0527], ["Si", 0.4988, 0.8331, 0.0538], ["Si", 0.5001, 0.3327, 0.0537], ["Si", 0.6665, 0.6678, 0.0531], ["Si", 0.8343, 0.0023, 0.0534], ["Si", 0.6665, 0.1662, 0.0533], ["Si", 0.8335, 0.5002, 0.0534], ["Si", 0.9995, 0.8319, 0.053], ["Si", 0.0005, 0.3333, 0.0528], ["C", 0.1667, 0.5, 0.0664], ["C", 0.3333, 0.8333, 0.0664], ["C", 0.1667, 1.0, 0.0664], ["C", 0.3333, 0.3333, 0.0664], ["C", 0.5, 0.6667, 0.0664], ["C", 0.5, 0.1667, 0.0664], ["C", 0.6667, 0.5, 0.0664], ["C", 0.8333, 0.8333, 0.0664], ["C", 0.6667, 1.0, 0.0664], ["C", 0.8333, 0.3333, 0.0664], ["C", 0.0, 0.6667, 0.0664], ["C", 0.0, 0.1667, 0.0664], ["Si", 0.1667, 0.5, 0.1065], ["Si", 0.3333, 0.8333, 0.1065], ["Si", 0.1667, 1.0, 0.1065], ["Si", 0.3333, 0.3333, 0.1065], ["Si", 0.5, 0.6667, 0.1065], ["Si", 0.5, 0.1667, 0.1065], ["Si", 0.6667, 0.5, 0.1065], ["Si", 0.8333, 0.8333, 0.1065], ["Si", 0.6667, 1.0, 0.1065], ["Si", 0.8333, 0.3333, 0.1065], ["Si", 0.0, 0.6667, 0.1065], ["Si", 0.0, 0.1667, 0.1065], ["C", 0.1667, 0.6667, 0.1198], ["C", 0.3333, 0.0, 0.1198], ["C", 0.1667, 0.1667, 0.1198], ["C", 0.3333, 0.5, 0.1198], ["C", 0.5, 0.8333, 0.1198], ["C", 0.5, 0.3333, 0.1198], ["C", 0.6667, 0.6667, 0.1198], ["C", 0.8333, 0.0, 0.1198], ["C", 0.6667, 0.1667, 0.1198], ["C", 0.8333, 0.5, 0.1198], ["C", 0.0, 0.8333, 0.1198], ["C", 0.0, 0.3333, 0.1198], ["Si", 0.1667, 0.6667, 0.1597], ["Si", 0.3333, 0.0, 0.1597], ["Si", 0.1667, 0.1667, 0.1597], ["Si", 0.3333, 0.5, 0.1597], ["Si", 0.5, 0.8333, 0.1597], ["Si", 0.5, 0.3333, 0.1597], ["Si", 0.6667, 0.6667, 0.1597], ["Si", 0.8333, 0.0, 0.1597], ["Si", 0.6667, 0.1667, 0.1597], ["Si", 0.8333, 0.5, 0.1597], ["Si", 0.0, 0.8333, 0.1597], ["Si", 0.0, 0.3333, 0.1597], ["C", 1.0, 0.5, 0.1729], ["C", 0.1667, 0.8333, 0.1729], ["C", 0.0, 0.0, 0.1729], ["C", 0.1667, 0.3333, 0.1729], ["C", 0.3333, 0.6667, 0.1729], ["C", 0.3333, 0.1667, 0.1729], ["C", 0.5, 0.5, 0.1729], ["C", 0.6667, 0.8333, 0.1729], ["C", 0.5, 1.0, 0.1729], ["C", 0.6667, 0.3333, 0.1729], ["C", 0.8333, 0.6667, 0.1729], ["C", 0.8333, 0.1667, 0.1729], ["Si", 1.0, 0.5, 0.213], ["Si", 0.1667, 0.8333, 0.213], ["Si", 0.0, 0.0, 0.213], ["Si", 0.1667, 0.3333, 0.213], ["Si", 0.3333, 0.6667, 0.213], ["Si", 0.3333, 0.1667, 0.213], ["Si", 0.5, 0.5, 0.213], ["Si", 0.6667, 0.8333, 0.213], ["Si", 0.5, 1.0, 0.213], ["Si", 0.6667, 0.3333, 0.213], ["Si", 0.8333, 0.6667, 0.213], ["Si", 0.8333, 0.1667, 0.213], ["C", 0.1667, 0.6667, 0.2263], ["C", 0.3333, 0.0, 0.2263], ["C", 0.1667, 0.1667, 0.2263], ["C", 0.3333, 0.5, 0.2263], ["C", 0.5, 0.8333, 0.2263], ["C", 0.5, 0.3333, 0.2263], ["C", 0.6667, 0.6667, 0.2263], ["C", 0.8333, 0.0, 0.2263], ["C", 0.6667, 0.1667, 0.2263], ["C", 0.8333, 0.5, 0.2263], ["C", 0.0, 0.8333, 0.2263], ["C", 0.0, 0.3333, 0.2263], ["H", 0.1667, 0.6667, 0.2489], ["H", 0.3333, 0.0, 0.2489], ["H", 0.1667, 0.1667, 0.2489], ["H", 0.3333, 0.5, 0.2489], ["H", 0.5, 0.8333, 0.2489], ["H", 0.5, 0.3333, 0.2489], ["H", 0.6667, 0.6667, 0.2489], ["H", 0.8333, 0.0, 0.2489], ["H", 0.6667, 0.1667, 0.2489], ["H", 0.8333, 0.5, 0.2489], ["H", 0.0, 0.8333, 0.2489], ["H", 0.0, 0.3333, 0.2489], ["O", 0.8035, 0.7831, 0.7981], ["O", 0.7787, 0.2486, 0.7093], ["O", 0.5545, 0.6698, 0.7014], ["Si", 0.5012, 0.507, 0.8378], ["O", 0.7598, 0.8316, 0.8775], ["Si", 0.5901, 0.5957, 0.7278], ["O", 0.9234, 0.599, 0.8203], ["O", 0.6465, 0.2879, 0.6143], ["O", 0.3496, 0.728, 0.7128], ["O", 0.0297, 0.9023, 0.859], ["Si", 0.0978, 0.8159, 0.6818], ["N", 0.735, 0.3835, 0.86], ["O", 0.3434, 0.1646, 0.9655], ["O", 0.4701, 0.6027, 0.8937], ["O", 0.4786, 0.8423, 0.7639], ["Si", 0.4212, 0.684, 0.6872], ["O", 0.695, 0.1576, 0.7594], ["O", 0.1756, 0.3297, 0.6115], ["O", 0.3939, 0.6905, 0.9635], ["O", 0.9487, 0.8166, 0.9149], ["O", 0.6247, 0.4232, 0.7717], ["O", 0.9402, 0.3476, 0.7804], ["N", 0.8884, 0.6796, 0.6193], ["Si", 0.3533, 0.2415, 0.8089], ["O", 0.978, 0.4861, 0.9654], ["O", 0.8497, 0.6389, 0.8736], ["O", 0.1294, 0.0785, 0.9264], ["Si", 0.0127, 0.7002, 0.7934], ["Si", 0.1764, 0.3606, 0.6768], ["Si", 0.3406, 0.0103, 0.9492], ["Si", 0.4498, 0.971, 0.8443], ["Si", 0.9537, 0.5767, 0.6369], ["O", 0.3207, 0.1836, 0.6137], ["Si", 0.8721, 0.183, 0.7677], ["O", 0.4812, 0.8735, 0.8676], ["Al", 0.5689, 0.7602, 0.8737], ["O", 0.6437, 0.4954, 0.9159], ["O", 0.3586, 0.3482, 0.9178], ["Si", 0.3016, 0.038, 0.7212], ["Si", 0.8336, 0.3474, 0.9521], ["O", 0.5461, 0.8718, 0.9178], ["O", 0.111, 0.6366, 0.7824], ["O", 0.519, 0.1158, 0.866], ["O", 0.0058, 0.7495, 0.7109], ["O", 0.5311, 0.9954, 0.8155], ["Si", 0.4822, 0.32, 0.7526], ["Si", 0.4953, 0.8237, 0.6276], ["Al", 0.0099, 0.0767, 0.7238], ["Si", 0.6285, 0.1586, 0.7268], ["O", 0.2977, 0.9132, 0.7423], ["Si", 0.8996, 0.8161, 0.882], ["O", 0.0945, 0.8632, 0.8043], ["O", 0.069, 0.6769, 0.6618], ["O", 0.1955, 0.4948, 0.7527], ["Al", 0.2434, 0.3788, 0.7386], ["O", 0.0315, 0.892, 0.6614], ["N", 0.4848, 0.1926, 0.7294], ["Al", 0.6022, 0.9863, 0.7836], ["O", 0.0278, 0.5236, 0.6132], ["O", 0.1807, 0.0813, 0.7262], ["O", 0.8313, 0.3773, 0.9189], ["Al", 0.7069, 0.604, 0.7841], ["O", 0.264, 0.2981, 0.6585], ["O", 0.8428, 0.2123, 0.6126], ["Al", 0.4754, 0.9667, 0.9006], ["N", 0.4892, 0.3929, 0.8657], ["O", 0.4636, 0.9933, 0.9676], ["O", 0.8338, 0.2029, 0.9642], ["Al", 0.7745, 0.4632, 0.8962], ["Si", 0.6562, 0.5798, 0.9473], ["Si", 0.3102, 0.321, 0.626], ["O", 0.3541, 0.6855, 0.6132], ["O", 0.9879, 0.979, 0.6128], ["Si", 0.1503, 0.95, 0.8341], ["O", 0.8063, 0.6397, 0.9648], ["Si", 0.0524, 0.4935, 0.7622], ["O", 0.3799, 0.4043, 0.8148], ["O", 0.687, 0.338, 0.9662], ["O", 0.7317, 0.572, 0.7212], ["Si", 0.8529, 0.1917, 0.6848], ["O", 0.9584, 0.5117, 0.7362], ["N", 0.3726, 0.0305, 0.9158], ["O", 0.0113, 0.2016, 0.7501], ["O", 0.8356, 0.4234, 0.6506], ["O", 0.6506, 0.6988, 0.7573], ["N", 0.4379, 0.4375, 0.7371], ["O", 0.1636, 0.8676, 0.6137], ["O", 0.954, 0.9507, 0.9665], ["Si", 0.0168, 0.859, 0.6278], ["O", 0.1775, 0.3169, 0.9652], ["Si", 0.8022, 0.8738, 0.7709], ["O", 0.6653, 0.5429, 0.8239], ["Si", 0.7601, 0.2652, 0.6345], ["O", 0.7288, 0.1504, 0.66], ["O", 0.493, 0.2379, 0.8224], ["Si", 0.5479, 0.7905, 0.9462], ["O", 0.279, 0.9183, 0.8436], ["O", 0.6326, 0.7067, 0.9364], ["O", 0.9055, 0.9157, 0.7442], ["O", 0.1643, 0.2937, 0.7076], ["O", 0.2867, 0.534, 0.676], ["Al", 0.2472, 0.2375, 0.9429], ["Si", 0.8965, 0.6224, 0.7316], ["O", 0.3474, 0.2202, 0.7752], ["Si", 0.7969, 0.5419, 0.8429], ["O", 0.6642, 0.8951, 0.9694], ["Si", 0.4758, 0.4587, 0.8978], ["O", 0.5002, 0.9703, 0.6146], ["O", 0.2125, 0.1186, 0.8256], ["O", 0.5475, 0.9912, 0.7166], ["O", 0.4836, 0.7999, 0.6614], ["O", 0.8949, 0.6626, 0.7667], ["O", 0.4608, 0.4654, 0.6153], ["O", 0.6421, 0.8306, 0.6149], ["N", 0.7863, 0.0158, 0.783], ["O", 0.8842, 0.0723, 0.6983], ["Si", 0.5547, 0.277, 0.8546], ["O", 0.517, 0.4812, 0.9669], ["Si", 0.4141, 0.8609, 0.7348], ["Si", 0.0459, 0.9246, 0.9415], ["O", 0.0088, 0.3163, 0.6702], ["O", 0.5179, 0.6614, 0.8413], ["O", 0.26, 0.945, 0.6906], ["N", 0.1643, 0.8825, 0.9609]]}, "definitions": "The barrier for holes is the channel's valence edge less the insulator's, and that for electrons is the insulator's conduction edge less the channel's. By our own rule, the glass's valence edge passes over one filled level for every 20 anions, which in oxides usually puts it 0.2 to 0.7 eV under the highest, and with nitrogen can put it further. Its conduction edge passes over up to as many empty levels that are spread over fewer than ten atoms.", "run_times": ["r²SCAN and HSE06 on the channel's crystal (8 atoms): 8 s on 16 vCPUs (Intel Xeon).", "melt, quench and vibrations of the glass with PET-MAD, 6 runs (118 atoms): 1,769 to 3,896 s each on 4 vCPUs (AMD EPYC).", "r²SCAN relaxation of the glass in the DFT code, 6 runs (118 atoms): 90 to 330 s each on 16 vCPUs (AMD EPYC, Intel Xeon).", "levels of the glass in the DFT code, once with HSE06 and twice with dielectric-dependent PBE0, 6 runs (118 atoms): 316 to 517 s each on 16 vCPUs (AMD EPYC, Intel Xeon).", "melt and quench of the insulator on the channel with PET-MAD, 10 runs (292 atoms): 755 to 5,074 s each on 16 vCPUs (AMD EPYC, Intel Xeon).", "r²SCAN relaxation of the stack in the DFT code, 10 runs (388 atoms): 154 to 394 s each on 16 vCPUs (AMD EPYC, Intel Xeon)."]}